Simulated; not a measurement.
{"formula": "KSmTe2", "space_group": "R-3m", "property": "electronic permittivity and Born charges", "method": {"name": "HSE06 perturbation theory, with the ions held, on the structure from r²SCAN+rVV10", "program": "our DFT code", "known_error": "In our tests of HSE06 on 19 crystals without moments, the electronic permittivity was typically 2% from the measured one, and at worst 35% too low, but no tested crystal had 4f in the core."}, "notes": ["The indices and the reflectance, at normal incidence, hold well below the gap and above the vibrations, and the polarisability is by Clausius and Mossotti's relation. A single permittivity is a mean over directions, and the single index and the reflectance follow from the mean electronic permittivity. The principal indices are listed lowest first, and the birefringence is their spread.", "Tensors have x along a and y in the plane of a and b, and a Born tensor is that of the atom at its site's listed position, with a row for each direction of the field.", "The structure's stability wasn't tested in HSE06.", "The values leave out spin–orbit coupling.", "The remaining notes are on the crystal's structure and ground state.", "Sm is calculated as trivalent, with its 4f electrons held in the core, so their moment and levels are left out. Its PAW file is pslibrary's, regenerated with an added f projector that was set by agreement with VASP.", "Sm's empty 4f level may really lie below the conduction band, and narrow the gap.", "The gap in r²SCAN+rVV10 is typically 20 to 30% too narrow, by our tests.", "With spin–orbit coupling a gap in r²SCAN+rVV10 is usually too narrow, so it needn't be nearer the real one than the gap without.", "The ground state's values with spin–orbit coupling are our DFT code's without it, plus the changes that VASP finds in r²SCAN, since our DFT code can't add it with our PAW files that hold 4f electrons in the core."], "caution": "Some of these results are doubtful; see the notes after them.", "structure": {"cell": {"a": 4.53, "c": 24.323}, "sites": [["K", "3a", 0, 0, 0], ["Sm", "3b", 0, 0, 0.5], ["Te", "6c", 0, 0, 0.2386]], "relaxed_in": "r²SCAN+rVV10", "starting_structure": "a calculated one from the Materials Project"}, "values": {"electronic_permittivity": 5.87, "refractive_index": 2.42, "principal_refractive_indices": [2.163, 2.543, 2.543], "birefringence": 0.38, "reflectance_below_the_gap": 0.173, "electronic_polarisability_Å3_per_formula_unit": 21.3, "electronic_permittivity_tensor": [[6.47, 0, 0], [0, 6.47, 0], [0, 0, 4.68]], "born_charges_e": [{"site": "K", "mean": 1.27, "tensor": [[1.01, 0, 0], [0, 1.01, 0], [0, 0, 1.79]]}, {"site": "Sm", "mean": 3.55, "tensor": [[4.45, 0, 0], [0, 4.45, 0], [0, 0, 1.74]]}, {"site": "Te", "mean": -2.41, "tensor": [[-2.73, 0, 0], [0, -2.73, 0], [0, 0, -1.77]]}]}, "ground_state": {"method": "r²SCAN+rVV10", "program": "our DFT code", "energy_above_hull_meV_per_atom": 0, "magnetic_order_without_4f_moments": "none"}, "notes_on_the_results": {"notes": ["The field's first k-mesh was too coarse, so HSE06's response is from a finer one.", "Where the gap without exact exchange is narrow or closed, as it is here, HSE06's electronic permittivity can be far off.", "The remaining notes are on the crystal's structure and ground state.", "The ground state's band edges weren't searched for again with spin–orbit coupling, so its gap with that may be too wide."]}, "run_times": {"this_property": ["Our DFT code, HSE06 single point (4 atoms, 32 k-points): 17 s on 16 vCPUs (AMD EPYC).", "Our DFT code, HSE06 DFPT permittivity and Born charges with their ground state (4 atoms, 32 k-points): 92 s on 16 vCPUs (AMD EPYC).", "Our DFT code, HSE06 DFPT permittivity and Born charges with their ground state (4 atoms, 196 k-points, 256-point k-mesh for the field's response in a reduced basis, 2,160-point k-mesh for the sum of the electric susceptibility, 3×3×3 k-mesh for the exact exchange in that response): 11 min on 32 vCPUs (AMD EPYC).", "Our DFT code, r²SCAN DFPT permittivity and Born charges with their ground state, 2 runs (4 atoms): 26 s (32 k-points) and 3.9 min (108 k-points, 864-point k-mesh for the field's response in a reduced basis, 1,176-point k-mesh for the sum of the electric susceptibility) on 4 vCPUs (AMD EPYC).", "Together these used 6.5 vCPU-hours."]}}